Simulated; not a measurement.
{"formula": "BaIn", "space_group": "Cmcm", "property": "surface energy and work function", "of": {"face": "(1 1 0)", "termination": "Ba, with In at 0.69 Å, Ba at 1.35 Å and In at 1.75 Å beneath it as cut"}, "method": {"name": "r²SCAN on a slab", "program": "our DFT code", "known_error": "In our r²SCAN tests, work functions were 0.2 eV too low on average and up to 0.7 (37 faces of 16 crystals), and five elements' mean surface energies within 21% of measurement; compounds' are untested."}, "notes": ["The surface stress is rough: in our test on one face of a metal, it went from 0.8 to 1.9 N/m with the mesh and the thickness.", "The cut breaks 18.9 Ba–In (3.58 to 3.99 Å) and 9.5 Ba–Ba (4.17 to 4.25 Å) bonds per nm², for the two new faces together.", "The slab is bare and stoichiometric. A learned potential (PET-OMat) chose its cut and starting positions, from which r²SCAN relaxed it. A reconstruction may have been missed, and no other thickness was tried."], "values": {"surface_energy_J_per_m2": 0.56, "work_function_eV": 2.39, "tensile_surface_stress_averaged_over_directions_N_per_m": 0.4, "outer_atoms_move_out_from_slab_middle_A": {"Ba": 0.03}}, "structure": {"cell": {"a": 8.243, "b": 12.696, "c": 5.579}, "sites": [["Ba", "4c", 0, 0.1263, 0.25], ["Ba", "4c", 0, 0.678, 0.25], ["In", "8g", 0.198, 0.4233, 0.25]], "relaxed_in": "r²SCAN", "starting_structure": "a calculated one from the Materials Project", "slab": {"atoms": 16, "thickness_A": 13.8, "surface_cell": {"a": 5.58, "b": 7.57, "gamma": 90.0}}}, "ground_state": {"method": "r²SCAN", "program": "our DFT code", "energy_above_hull_meV_per_atom": 0, "magnetic_order": "none"}, "repeats": [{"of": "a slab", "report": ["VASP repeated this slab, with its atoms where our DFT code left them. Its figures, with our DFT code's in brackets, are: surface energy 0.56 J/m² (0.56 J/m²); surface stress 0.4 N/m (0.4 N/m); work function 2.40 eV (2.39 eV).", "Its runs were for 2 slabs together."]}], "run_times": {"this_property": ["The learned potential PET-OMat, first guess at the structure, which DFT may not use (8 atoms): 7 s on 4 vCPUs (AMD EPYC).", "The learned potential PET-OMat, screening and relaxations of candidate slabs, 3 runs (at most 112 atoms): from 28 s (1 face) to 2.3 min (12 faces) on 16 vCPUs (AMD EPYC), summing to 3.2 min.", "Our DFT code, r²SCAN relaxation in a fixed cell, 3 runs (cell with vacuum, 5 steps): from 18 s (16 atoms, 35 k-points) to 39 s (24 atoms, 35 k-points) on 16 vCPUs (AMD EPYC), summing to 90 s.", "Our DFT code, r²SCAN single point, 6 runs: from 11 s (8 atoms, 768 k-points) to 38 s (24 atoms, 64 k-points, cell with vacuum) on 16 vCPUs (AMD EPYC), summing to 2.2 min.", "Together these used 1.9 vCPU-hours.", "These runs were for 3 cuts of its faces together."]}}